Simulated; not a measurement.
{"formula": "NbN", "space_group": "P6_3/mmc", "property": "phonon spectrum", "method": {"name": "harmonic phonons by finite displacements in r²SCAN", "program": "Our DFT code for the forces and phonopy 4.13 for the interpolation, with our own scripts for the force constants and sums", "known_error": "In our tests of r²SCAN, 11 of 136 crystals with a measured structure had an imaginary mode, and in 7 crystals whose lowest mode was at 20i to 73i cm⁻¹, VASP's lay within 9 cm⁻¹ of it."}, "notes": ["The force constants are from frozen waves at 8 distinct wavevectors, on a superlattice that is at least 12 Å across.", "The electrons are smeared by 0.15 eV, which weakens any anomaly that comes from the Fermi surface.", "The zone's boundary is listed only where a wave doubles the cell.", "In a metal an imaginary mode can depend on the functional: in our test on a compound without moments, one of about 70i cm⁻¹ in r²SCAN was a real 75 in PBEsol.", "The k-points can move a metal's low modes far: in our tests a denser mesh raised one by half in one metal, and made a large imaginary one real in another.", "The dispersion's lines are in the reciprocal axes of the conventional cell, and run from Γ up to the wave that doubles the primitive cell. A point with * is interpolated, which is least sure for the lowest branches, and can make a real mode imaginary.", "A negative frequency is an imaginary one."], "caution": "Some of these results are doubtful; see the notes after them.", "values": {"has_imaginary_modes": true, "most_imaginary_frequency_cm-1": -203, "most_imaginary_at": "L", "highest_frequency_cm-1": 563, "optical_frequencies_at_gamma_cm-1": [119, 119, 122, 122, 159, 176, 176, 213, 289, 395, 420, 420, 434, 434, 461, 496, 496, 500, 525, 533, 533], "frequencies_at_zone_boundary_cm-1": {"L": [-203, -203, 104, 104, 109, 109, 119, 119, 126, 126, 187, 187, 433, 433, 446, 446, 451, 451, 516, 516, 520, 520, 535, 535], "M": [-203, -166, 19, 105, 109, 112, 112, 137, 141, 146, 147, 205, 414, 427, 436, 446, 456, 480, 512, 516, 520, 522, 532, 545], "A": [64, 64, 64, 64, 94, 94, 160, 160, 160, 160, 266, 266, 424, 424, 424, 424, 432, 432, 515, 515, 515, 515, 517, 517]}, "dispersion_cm-1": {"(ζ, 0, 0)": {"ζ = 0": [0, 0, 0, 119, 119, 122, 122, 159, 176, 176, 213, 289, 395, 420, 420, 434, 434, 461, 496, 496, 500, 525, 533, 533], "ζ = 1/8*": [54, 74, 88, 106, 116, 124, 137, 150, 165, 205, 223, 272, 412, 415, 418, 427, 428, 441, 499, 507, 527, 528, 535, 542], "ζ = 1/4": [-69, -19, 66, 95, 116, 134, 141, 151, 170, 215, 224, 240, 406, 409, 414, 421, 442, 460, 510, 523, 523, 537, 549, 552], "ζ = 3/8*": [-168, -115, -79, 90, 126, 130, 134, 140, 148, 175, 183, 217, 417, 426, 430, 432, 446, 453, 519, 524, 530, 534, 541, 542], "ζ = 1/2": [-203, -166, 19, 105, 109, 112, 112, 137, 141, 146, 147, 205, 414, 427, 436, 446, 456, 480, 512, 516, 520, 522, 532, 545]}, "(ζ, ζ, 0)": {"ζ = 0": [0, 0, 0, 119, 119, 122, 122, 159, 176, 176, 213, 289, 395, 420, 420, 434, 434, 461, 496, 496, 500, 525, 533, 533], "ζ = 1/6*": [-88, -77, 21, 114, 134, 136, 148, 153, 160, 215, 218, 222, 399, 417, 432, 436, 437, 440, 513, 529, 530, 534, 550, 551], "ζ = 1/4": [-134, -89, -59, 85, 119, 125, 129, 138, 151, 186, 188, 190, 409, 421, 428, 432, 456, 463, 513, 517, 525, 540, 544, 562], "ζ = 1/3*": [-62, -55, -36, -36, 94, 94, 144, 144, 153, 170, 170, 180, 419, 419, 436, 436, 438, 438, 520, 533, 533, 540, 540, 557], "ζ = 1/2": [-203, -166, 19, 105, 109, 112, 112, 137, 141, 146, 147, 205, 414, 427, 436, 446, 456, 480, 512, 516, 520, 522, 532, 545]}, "(0, 0, ζ)": {"ζ = 0": [0, 0, 0, 119, 119, 122, 122, 159, 176, 176, 213, 289, 395, 420, 420, 434, 434, 461, 496, 496, 500, 525, 533, 533], "ζ = 1/8*": [16, 16, 25, 108, 108, 132, 132, 151, 175, 175, 221, 288, 398, 420, 420, 432, 432, 459, 498, 498, 502, 525, 532, 532], "ζ = 1/4*": [32, 32, 50, 94, 94, 134, 142, 142, 172, 172, 237, 283, 407, 421, 421, 430, 430, 453, 502, 502, 506, 524, 528, 528], "ζ = 3/8*": [48, 48, 73, 80, 80, 114, 152, 152, 167, 167, 253, 276, 419, 422, 422, 427, 427, 443, 508, 508, 511, 521, 522, 522], "ζ = 1/2": [64, 64, 64, 64, 94, 94, 160, 160, 160, 160, 266, 266, 424, 424, 424, 424, 432, 432, 515, 515, 515, 515, 517, 517]}}, "density_of_states": {"bin_width_cm-1": 40, "percent_of_modes": [1, 3, 10, 14, 9, 4, 1, 0, 0, 0, 17, 7, 6, 19, 0], "percent_imaginary": 8.3}, "mean_frequency_cm-1": null, "zero_point_energy_meV_per_atom": null, "vibrational_entropy_J_per_K_mol_atoms": null, "isochoric_heat_capacity_J_per_K_mol_atoms": null}, "structure": {"cell": {"a": 3.047, "c": 10.811}, "sites": [["Nb", "4f", "1/3", "2/3", 0.6203], ["N", "2a", 0, 0, 0], ["N", "2c", "1/3", "2/3", 0.25]], "relaxed_in": "r²SCAN", "starting_structure": "a calculated one from the Materials Project"}, "ground_state": {"method": "r²SCAN", "program": "our DFT code", "energy_above_hull_meV_per_atom": 246, "magnetic_order": "none"}, "notes_on_the_results": {"notes": ["The imaginary modes weren't calculated again with more k-points, although too few can make one where the bands are steep.", "There are imaginary modes at 6 of the 8 wavevectors that were calculated. The lowest calculated mode is 203i cm⁻¹ at L. It has 87% of its kinetic energy on Nb and 13% on N, and moves the atoms mostly perpendicular to c. N moves furthest. So the crystal, as calculated, would distort at 0 K, unless zero-point motion prevents it. Heat can make such a structure stable, which harmonic phonons can't show.", "The sums over the modes don't count as values, since they need every mode to be real. With every imaginary mode, which is 8.3% of all, taken as a real one of the same size, the sums over the zone give a mean frequency of 309 cm⁻¹, a zero-point energy of 57.5 meV per atom, and at 298 K an entropy of 23.4 and a heat capacity of 20.1 J/(K·mol of atoms). The lowest gap in the spectrum runs from 289 to 395 cm⁻¹.", "The remaining notes are on the crystal's structure and ground state.", "The crystal lies 246 meV per atom above another structure of this formula, one built by analogy with a form of TaN, in space group P-62m.", "Another structure of this formula, one from the Materials Project in space group P-6m2, lies 240 meV per atom below the crystal."]}, "run_times": {"this_property": ["Our DFT code, r²SCAN single point (8 atoms, 1,536 k-points): 13 s on 4 vCPUs (AMD EPYC).", "Our DFT code, r²SCAN single point, 32 runs: from 24 s (8 atoms, 1,536 k-points) to 2.7 min (32 atoms, 384 k-points) on 16 vCPUs (AMD EPYC), summing to 51 min.", "phonopy, phonon spectrum and thermal properties from given force constants (8 atoms): 2 s on 4 vCPUs (AMD EPYC).", "phonopy, phonon density of states from given force constants (8 atoms): 2 s on 4 vCPUs (AMD EPYC).", "phonopy, phonon dispersion from given force constants (8 atoms): 1 s on 4 vCPUs (AMD EPYC).", "Together these used 13 vCPU-hours."]}}